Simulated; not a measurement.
{"material": "amorphous Ge₁₅Te₈₅", "family": "infrared chalcogenide glasses", "design": {"base": "Te", "second": "Ge", "second_percent": 15, "third": null, "third_percent": 0, "fourth": null, "fourth_percent": 0}, "nominal_atomic_percent": {"Ge": 15.0, "Te": 85.0}, "method": "One cell of this glass, which learned potentials quenched from the melt and DFT then relaxed. One cell's values scatter about the glass's. The melts were cooled under a load, which was chosen to bring six trial glasses near their measured densities. So fast a quench leaves more disorder than a real glass has, and the composition may really crystallise or unmix. The cells were relaxed in r²SCAN+rVV10 at one k-point, without spin, first by VASP and then more tightly by our DFT code, which moved this cell's atoms by up to 0.29 Å. The density, the neighbours, the spectrum and HSE06's levels are our DFT code's, of the cells as it left them. The moduli, the formation energy and any dielectric constant are VASP's, of the cells as VASP had left them. A cell counts as relaxed if no force is over 0.15 eV/Å. A learned potential proposes how the ions follow a strain or a field, and directions in which it slides are pinned. That can leave one cell's modulus a fifth too high. The moduli are Voigt's averages, an upper bound. Neighbours are counted within 0.4 Å of the sum of their covalent radii but not across four-membered rings, and their means are over the atoms. The mean bond length averages each kind of bond's median. The formation energy is from the elements' crystals and molecules, whose runs had their own cutoff and k-meshes, with no correction. The electrons' responses are plain r²SCAN's. The spectrum is our DFT code's, of independent electrons on a 2×2×2 mesh, with the empty bands raised by HSE06's shift. Tauc's line is fitted where α is 100,000 to 400,000 per cm. The index is at 1550 nm, from that spectrum alone. The index leaves out the defects' absorption, below the Tauc gap or under 0.25 eV in r²SCAN. A nearly gapless cell's index can be a fifth from the others'. In plain r²SCAN this cell's gap is 0.50 eV at Γ, but 0.38 eV on the spectrum's mesh, so a gap at Γ overstates its band gap.", "check_against_measurements": {"summary": "Against measurements on chalcogenide films and glasses, this method's mean error, and its root-mean-square error in a change, were: density 3% low and 4% (32 cases, and 1 with no value); Young's modulus 14% low and 20% (32 cases); index 7% high and 11% (18 cases); dielectric constant κ 4% high and 24% (8 cases, and 2 with no value); Tauc gap 22% low and 29% (27 cases). Over amorphous materials of all sorts, they were 1% high and 2% for 50 bond lengths, and 1% high and 13% for 53 coordination numbers. Between like materials the Tauc gap did no better than predicting no change. There were too few cases to judge dielectric constant κ. No formation energy or thermal conductivity was compared. The check didn't have our DFT code's relaxation, spectra and levels, so the errors with those are untested.", "properties": {"density": {"bar": "met", "least_change_taken_as_resolved": "10%"}, "Young's modulus": {"bar": "missed, with an error in a change of 20%, against a bar of 13% and 44% for predicting no change", "least_change_taken_as_resolved": "22%"}, "refractive index": {"bar": "missed, with an error in a change of 11%, against a bar of 3.5% and 22% for predicting no change", "least_change_taken_as_resolved": "13%"}, "mean bond length": {"bar": "missed, with an error in a change of 2.7% among films, against a bar of 2% and 22% for predicting no change", "least_change_taken_as_resolved": "4%"}, "mean coordination number": {"bar": "missed, with an error in a change of 13% (15% among films), against a bar of 10% and 69% for predicting no change", "least_change_taken_as_resolved": "17%"}}, "failed": {"Tauc gap, between like materials": "an error in a change of 29%, against a bar of 9% and 24% for predicting no change"}}, "atoms_in_the_cell": {"Ge": 15, "Te": 85}, "density_g_per_cm3": 5.601, "youngs_modulus_gpa": null, "mean_coordination": 2.4, "mean_bond_length_angstrom": 2.741, "formation_energy_ev_per_atom": 0.098, "refractive_index": 4.751, "tauc_gap_ev": 0.607, "bulk_modulus_gpa": null, "shear_modulus_gpa": null, "hse06_gap_between_levels_at_gamma_ev": 0.761, "failures": ["It gave no response to a field. As VASP had left it, its gap in r²SCAN is under 0.25 eV, which is too narrow for a finite field."], "structure_from_the_learned_potential": {"cubic_cell_side_angstrom": 15.178, "positions_angstrom": {"Ge": [[1.188, 7.785, 4.353], [2.101, 12.318, 11.828], [14.893, 1.905, 8.119], [2.747, 15.012, 6.037], [8.54, 3.576, 11.208], [3.912, 5.11, 13.095], [3.5, 4.594, 4.957], [13.213, 4.747, 6.175], [3.767, 1.21, 2.687], [3.829, 5.921, 9.396], [3.337, 14.64, 14.464], [5.242, 2.415, 7.856], [14.337, 10.47, 6.509], [1.775, 9.395, 2.369], [5.582, 12.204, 12.155]], "Te": [[9.172, 14.454, 11.972], [7.103, 10.058, 9.412], [11.003, 13.249, 2.829], [12.625, 6.96, 11.441], [5.241, 1.756, 10.382], [1.65, 0.212, 8.371], [7.782, 7.904, 1.984], [15.083, 12.198, 4.61], [10.056, 5.225, 12.779], [6.226, 11.907, 5.627], [9.262, 9.503, 4.101], [4.29, 7.912, 7.406], [7.151, 4.014, 7.092], [2.003, 13.112, 0.998], [1.719, 7.86, 10.713], [7.403, 0.492, 3.399], [7.854, 10.937, 12.03], [3.693, 10.754, 13.137], [12.908, 3.863, 14.188], [9.269, 8.249, 9.162], [1.145, 5.608, 12.444], [6.048, 10.036, 1.277], [14.506, 11.666, 8.893], [15.074, 6.663, 1.108], [15.006, 4.508, 8.671], [3.019, 3.468, 11.09], [13.311, 0.697, 9.85], [9.339, 6.735, 5.924], [2.523, 12.411, 5.709], [11.525, 4.005, 3.63], [0.303, 9.201, 13.515], [7.746, 3.696, 0.398], [6.649, 3.054, 13.048], [12.086, 1.262, 14.844], [13.688, 0.642, 1.939], [12.872, 13.808, 8.053], [8.665, 12.866, 14.793], [0.645, 4.039, 1.697], [11.501, 13.012, 14.934], [12.522, 6.706, 2.537], [12.418, 10.912, 3.356], [8.48, 7.444, 13.003], [11.689, 9.548, 12.323], [3.461, 1.911, 0.183], [6.581, 6.521, 14.879], [10.426, 1.737, 12.119], [13.712, 1.978, 5.807], [8.764, 13.465, 8.793], [5.859, 14.197, 13.841], [3.037, 3.728, 7.357], [10.935, 1.322, 7.125], [14.784, 14.033, 0.053], [11.672, 10.825, 6.406], [4.108, 10.545, 3.221], [2.824, 7.725, 0.533], [11.462, 8.81, 14.948], [8.374, 0.998, 8.338], [9.007, 5.242, 3.586], [1.564, 1.128, 4.082], [13.981, 9.763, 0.698], [8.505, 11.822, 2.344], [2.166, 14.889, 12.166], [8.749, 12.899, 6.092], [0.391, 3.063, 14.207], [6.56, 5.615, 9.328], [10.325, 1.44, 4.42], [12.64, 4.141, 10.109], [5.27, 3.11, 3.706], [13.686, 8.023, 4.769], [11.137, 10.288, 9.153], [5.317, 0.213, 6.44], [7.017, 9.26, 5.85], [0.941, 5.139, 4.622], [11.029, 5.106, 7.852], [1.622, 8.773, 6.807], [4.249, 5.696, 1.836], [11.538, 13.027, 12.014], [5.118, 14.174, 2.694], [4.689, 6.868, 4.554], [5.185, 12.777, 9.636], [2.498, 11.938, 9.269], [4.812, 7.224, 11.655], [14.325, 7.934, 9.487], [8.833, 1.134, 1.137], [14.87, 11.714, 12.56]]}}, "structure_relaxed_by_dft": {"cubic_cell_side_angstrom": 15.238, "positions_angstrom": {"Ge": [[1.086, 7.734, 4.201], [1.894, 12.407, 11.796], [14.938, 1.819, 8.369], [2.784, 15.212, 5.989], [8.75, 3.694, 11.543], [3.723, 5.194, 13.182], [3.454, 4.667, 4.934], [13.33, 4.666, 6.436], [3.739, 1.287, 2.604], [4.09, 5.94, 9.466], [3.478, 14.786, 14.386], [5.165, 2.574, 7.877], [14.447, 10.464, 6.468], [1.796, 9.461, 2.317], [5.615, 12.331, 12.023]], "Te": [[8.942, 15.121, 12.261], [7.15, 9.867, 9.212], [11.087, 13.221, 2.943], [13.463, 7.737, 11.877], [5.222, 1.893, 10.391], [1.835, 0.38, 8.385], [7.72, 7.928, 1.72], [0.036, 12.227, 4.618], [10.246, 5.439, 12.764], [6.262, 11.936, 5.489], [9.326, 9.337, 4.215], [4.315, 8.088, 7.299], [7.354, 3.996, 7.344], [2.235, 13.343, 0.988], [2.16, 7.69, 10.423], [7.387, 0.488, 3.462], [7.582, 10.627, 11.985], [3.646, 10.915, 12.947], [13.01, 3.962, 14.102], [9.462, 8.358, 9.066], [1.105, 5.723, 12.388], [6.026, 10.07, 1.171], [14.696, 11.634, 8.957], [15.123, 6.665, 1.157], [15.008, 4.435, 8.798], [3.043, 3.567, 11.072], [13.746, 0.487, 10.282], [9.326, 6.814, 5.713], [2.601, 12.591, 5.707], [11.378, 3.705, 3.791], [0.335, 9.154, 13.355], [8.117, 3.345, 0.377], [6.872, 2.765, 13.165], [12.143, 1.354, 14.644], [13.63, 0.781, 1.682], [12.898, 13.859, 8.358], [9.086, 11.754, 14.931], [0.648, 4.09, 1.634], [11.408, 13.311, 14.955], [12.46, 6.589, 2.542], [12.56, 10.812, 3.296], [8.14, 7.238, 12.701], [11.443, 9.579, 12.491], [3.608, 2.017, 0.08], [6.572, 6.318, 14.927], [10.637, 1.884, 11.167], [13.618, 1.826, 6.154], [8.158, 13.583, 9.184], [5.975, 14.072, 13.955], [2.972, 3.854, 7.349], [10.815, 1.254, 7.504], [14.832, 13.807, 0.398], [11.815, 11.256, 6.577], [4.117, 10.497, 3.168], [2.771, 7.744, 0.482], [11.687, 8.431, 15.08], [8.101, 1.103, 8.425], [8.957, 5.041, 3.617], [1.517, 1.21, 4.01], [13.721, 10.008, 0.819], [8.591, 11.979, 2.446], [2.091, 14.976, 12.202], [8.592, 13.006, 6.402], [0.445, 3.255, 14.104], [7.477, 5.308, 9.785], [10.347, 1.214, 4.733], [12.611, 4.526, 10.365], [5.242, 3.191, 3.664], [13.646, 7.967, 4.687], [11.173, 10.518, 9.194], [5.374, 0.378, 6.445], [6.961, 9.264, 5.866], [0.893, 5.063, 4.587], [11.188, 5.29, 8.069], [1.519, 8.722, 6.713], [4.232, 5.699, 1.809], [11.026, 13.309, 12.155], [5.116, 14.317, 2.679], [4.626, 6.94, 4.502], [5.278, 13.227, 9.537], [2.246, 11.866, 9.23], [4.668, 7.363, 11.814], [14.478, 8.059, 9.309], [8.987, 0.843, 1.238], [14.835, 11.737, 12.861]]}}, "structure_as_vasp_had_left_it": {"cubic_cell_side_angstrom": 15.228, "positions_angstrom": {"Ge": [[1.028, 7.724, 4.193], [1.898, 12.395, 11.815], [14.936, 1.792, 8.332], [2.821, 15.199, 5.987], [8.739, 3.695, 11.525], [3.794, 5.201, 13.158], [3.441, 4.652, 4.955], [13.317, 4.667, 6.407], [3.742, 1.289, 2.587], [4.137, 5.98, 9.446], [3.437, 14.814, 14.339], [5.189, 2.552, 7.879], [14.426, 10.501, 6.495], [1.784, 9.473, 2.338], [5.545, 12.288, 12.007]], "Te": [[8.948, 15.054, 12.189], [7.135, 9.88, 9.205], [11.118, 13.255, 2.972], [13.459, 7.706, 11.875], [5.244, 1.825, 10.381], [1.828, 0.332, 8.378], [7.729, 7.922, 1.8], [0.048, 12.236, 4.636], [10.233, 5.447, 12.744], [6.248, 11.94, 5.498], [9.321, 9.362, 4.203], [4.32, 8.13, 7.314], [7.333, 4.012, 7.31], [2.252, 13.369, 0.999], [2.167, 7.72, 10.424], [7.394, 0.494, 3.45], [7.552, 10.62, 11.991], [3.606, 10.941, 13.084], [13.012, 3.963, 14.064], [9.417, 8.301, 9.062], [1.147, 5.719, 12.374], [6.037, 10.072, 1.216], [14.669, 11.705, 8.924], [15.125, 6.665, 1.15], [15.01, 4.414, 8.774], [3.086, 3.547, 11.071], [13.71, 0.467, 10.231], [9.291, 6.82, 5.74], [2.617, 12.562, 5.771], [11.381, 3.758, 3.763], [0.329, 9.133, 13.367], [8.09, 3.401, 0.386], [6.862, 2.79, 13.16], [12.141, 1.346, 14.596], [13.628, 0.783, 1.664], [12.799, 13.842, 8.301], [9.06, 11.775, 14.971], [0.635, 4.08, 1.64], [11.407, 13.304, 14.978], [12.413, 6.608, 2.506], [12.596, 10.846, 3.316], [8.146, 7.273, 12.731], [11.461, 9.588, 12.435], [3.62, 2.049, 0.061], [6.559, 6.345, 14.956], [10.635, 1.882, 11.159], [13.641, 1.822, 6.092], [8.317, 13.545, 9.126], [5.928, 14.184, 13.787], [2.981, 3.834, 7.374], [10.84, 1.27, 7.462], [14.811, 13.761, 0.447], [11.736, 11.204, 6.565], [4.105, 10.5, 3.205], [2.758, 7.744, 0.506], [11.641, 8.47, 15.067], [8.145, 1.031, 8.412], [8.931, 5.065, 3.619], [1.521, 1.192, 4.007], [13.73, 9.982, 0.802], [8.614, 11.988, 2.51], [1.967, 14.98, 12.2], [8.642, 12.969, 6.37], [0.461, 3.254, 14.093], [7.434, 5.296, 9.751], [10.352, 1.245, 4.687], [12.612, 4.526, 10.345], [5.245, 3.196, 3.662], [13.576, 7.957, 4.659], [11.207, 10.388, 9.205], [5.416, 0.366, 6.442], [6.95, 9.258, 5.888], [0.872, 5.048, 4.606], [11.164, 5.277, 8.054], [1.429, 8.743, 6.718], [4.231, 5.678, 1.83], [11.013, 13.228, 12.168], [5.116, 14.308, 2.664], [4.591, 6.943, 4.544], [5.076, 13.005, 9.492], [2.4, 11.745, 9.279], [4.711, 7.393, 11.792], [14.519, 8.066, 9.292], [8.996, 0.886, 1.223], [14.814, 11.711, 12.823]]}}, "notes_on_the_results": {"why_null": "Values of youngs_modulus_gpa, bulk_modulus_gpa and shear_modulus_gpa that aren't known to be sound are left out."}, "run_times": ["melt and quench on a learned NEP in LAMMPS, and an anneal on PET-MAD-S 1.6, 6 runs (100 atoms): 1,065 to 1,109 s each on 4 vCPUs (AMD EPYC).", "r²SCAN+rVV10 relaxation in our DFT code, 6 runs (100 atoms): 65 to 520 s each on 8 vCPUs (AMD EPYC, Intel Xeon).", "r²SCAN optical spectrum and HSE06 levels in our DFT code, 6 runs (100 atoms): 127 to 202 s each on 16 vCPUs (AMD EPYC, Intel Xeon)."]}